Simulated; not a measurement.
{"formula": "FeCo3Al4", "space_group": "P4/mmm", "property": "vacancy", "of": {"defect": "Al vacancy", "site": ["Al", "2h", 0.5, 0.5, 0.1355], "ends_as": "Co on Al's site beside a vacancy of Co", "charge": 0}, "method": {"name": "r²SCAN supercell, relaxed in a fixed cell", "program": "dft", "known_error": "In 25 pure metals the vacancy's energy was 0.3 eV from the measured one on average and up to 1.1 eV off; no alloy or metallic compound was checked, and of magnetic compounds only two oxides, whose O vacancies were 0.3 and 0.9 eV too high."}, "notes": ["It is in an antiferromagnetic supercell of 80 atoms that repeats every 8.8 Å.", "In the compound the chemical potential of Al is at most its element's, and wherever it is lower, the vacancy costs less by as much.", "An element's sites are numbered in the order in which the structure lists them.", "The remaining notes are on the crystal's structure and ground state.", "r²SCAN puts the magnetic metals Cr, Fe and Co too low in energy beside many of their compounds, so one that has been made can seem unstable, most of all where that element is among its competing phases.", "r²SCAN can give a metal moments that are too large, or that the real one lacks, and can choose the wrong order."], "structure": {"cell": {"a": 2.796, "c": 11.934}, "sites": [["Fe", "1a", 0, 0, 0], ["Co", "1b", 0, 0, 0.5], ["Co", "2g", 0, 0, 0.2575], ["Al", "2h", 0.5, 0.5, 0.1355], ["Al", "2h", 0.5, 0.5, 0.3783]], "relaxed_in": "r²SCAN", "starting_structure": "a calculated one from the Alexandria database"}, "values": {"formation_energy_with_its_atom_put_in_its_element_eV": 2.87, "the_same_with_no_atom_moved_eV": 3.55, "element_as": "fcc Al (space group Fm-3m)", "change_of_net_moment_muB": 1.8}, "ground_state": {"method": "r²SCAN", "program": "dft", "energy_above_hull_meV_per_atom": 9, "magnetic_order": "antiferromagnetic"}, "notes_on_the_results": {"notes": ["Of the sites that DFT relaxed, the cheapest is Al1.", "Relaxing moves the nearest atoms: 4 Co by between 2.39 Å inwards and 0.01 Å outwards; 4 Fe by 0.03 Å inwards on average; 5 Al by 0.04 Å inwards on average. One Co atom moves into the empty site and leaves its own, so the defect is an antisite beside a vacancy of Co. The distances that shorten by 0.4 Å or more, to under 3.6 Å, are 1 Co–Fe from 3.07 to 2.45 Å, 1 Co–Fe from 5.01 to 2.50 Å, 2 Co–Fe from 4.15 to 2.52 Å, 1 Co–Co from 3.95 to 2.47 Å, 2 Al–Co from 4.65 to 2.82 Å and 1 Al–Co from 5.09 to 3.17 Å.", "A learned potential (PET-OMat) gave DFT its first guesses. It also pushed the atoms around this vacancy to look for other minima, and the lowest that it reached in that way led DFT to the form that counts. Such a search can miss a still lower one. Also relaxed: Al2 from a pushed guess, 0.25 eV higher (its largest move is Co's 2.39 Å and its shortest new contact is Co–Co at 2.42 Å); Al1 from its first guess, 0.58 eV higher (its largest move is Fe's 0.05 Å); Al2 from its first guess, 0.85 eV higher (its largest move is Al's 0.04 Å). That comparison is only on the relaxation's coarser k-points."]}, "run_times": {"this_property": ["The learned potential PET-OMat, relaxations of a supercell with a vacancy (79 atoms, 2 defect positions): 48 s on 16 vCPUs (Intel Xeon).", "r²SCAN relaxation in a fixed cell, 5 runs (3×3×3 k-mesh, spin-polarised): from 4.4 min (79 atoms, 7 steps) to 9.6 min (79 atoms, 5 steps) on 16 vCPUs (Intel Xeon), summing to 31 min.", "r²SCAN single point, 4 runs (spin-polarised): from 22 s (16 atoms, 750 k-points) to 13 min (79 atoms, 150 k-points) on 16 vCPUs (Intel Xeon), summing to 22 min.", "r²SCAN single point (16 atoms, 135 k-points, spin-polarised): 19 s on 4 vCPUs (Intel Xeon).", "Together these used 15 vCPU-hours.", "Its runs, timed or not, include those on the perfect crystal, but not any shared ones behind its element's energy."]}}